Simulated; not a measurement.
{"material": "NbCrN on Ge(111)", "family": "metallic compounds on silicon and germanium", "design": {"semiconductor": "Ge", "face": "(111)", "contact": "NbCrN"}, "name": "NbCrN on Ge(111)", "semiconductor": "Ge", "semiconductor_face": "(111)", "contact": "NbCrN", "contact_structure": "relaxed from COD 1528599", "contact_space_group": "P4/nmm", "spin": "none, so any magnetic order is left out", "terminating_element": null, "segregated_element": null, "method": "Periodic cells of alternating semiconductor and contact, each with two interfaces and its own orientation of the contact, which takes the strain. The learned potential PET-MAD chose each cell's endings and arrangement. Our DFT code then relaxed all but the semiconductor's middle in r²SCAN (PAW, 480 eV). A barrier joins r²SCAN's Fermi level to the bulk's HSE06 band edges through the electrostatic potential in that middle, with spin–orbit coupling in the valence edge. It and the interface energy are means of the cell's two interfaces. The interface energy is against the bulk semiconductor and the strained contact, whose strain energy is the learned potential's, at the chemical potentials given, which are in the middle of any range that is left free, and against the pure element for any added atoms. That with no reservoir has each cell at the potentials that favour it least, of those that the two crystals allow. A relaxation has settled once its forces are under 0.12 eV/Å and the next step promises under 0.03 eV, or once they are under 0.35 eV/Å and two steps have gained under 0.03 eV.", "check_against_measurements": {"summary": "This method failed its comparison with measurements on such contacts. Against published barriers of 12 compound contacts on Si and Ge, half of them sputtered nitrides and most with one reading, it was 0.30 eV off (root mean square). The difference between two contacts was 0.36 eV off, which is worse than the 0.26 eV of predicting none, and had the right sign in only 7 of 18 pairs that differ by 0.2 eV or more. Three of the nitrides, including the worst miss, had an amorphous layer at the interface, which the calculation lacks, but it fails without them too. SiGe and interface energies are unchecked. So these values are this method's, and aren't known to be a real contact's.", "properties": {}}, "known_limit": "In the comparison with measurements, six of the seven contacts on Ge whose electron barriers were calculated under 0.35 eV measure 0.49 to 0.60 eV. So a low calculated electron barrier on Ge, or a high one for holes, is probably not a real contact's.", "notes": ["every interface is clean and at 0 K; the search lets the outer 3 to 4 Å of each crystal mix, which for a reactive metal can take up most or all of the contact, as that may be only 11 Å thick", "the search is short and can miss the lowest arrangement, and the barriers have no image lowering or band bending", "the k-mesh is shifted to leave out the zone's centre, so states at a band's very edge aren't sampled; a negative barrier means that the Fermi level lies in the band, and its size is rough", "VASP supplied the band edges' small steps from the k-mesh to the true extrema, and the spin–orbit shift"], "caution": "Some of these results are doubtful; see the notes after them.", "electron_barrier_eV": 0.5, "hole_barrier_eV": 0.15, "hse06_band_gap_eV": 0.65, "interface_energy_J_per_m2": 0.17, "interface_energy_with_no_reservoir_J_per_m2": 2.15, "values_are": "means over the cells", "cells_without_a_result": 0, "barrier_standard_error_eV": 0.1, "barrier_standard_error_is": "from the 0.14 eV by which such a contact's cells usually scatter", "chemical_potentials_against_the_elements_eV": {"Ge": 0.0, "Nb": -0.89, "Cr": -0.89, "N": -0.89}, "cells": [{"contact_face": "(001)", "contact_strains_percent": [4.0, -5.7], "area_angstrom2": 97.6, "formula": "Cr44Ge100N66Nb68", "electron_barrier_eV": 0.52, "hole_barrier_eV": 0.13, "interface_energy_J_per_m2": 0.46, "k_mesh": [4, 2, 1], "largest_force_eV_per_angstrom": 0.11, "relaxation_settled": true, "thickest_mixed_layer_angstrom": 0.1, "contact_atoms": 178, "contact_atoms_over_3.6_angstrom_from_the_semiconductors": 133, "structure_from_the_learned_potential": {"lattice_angstrom": [[0.0, 6.951, 0.0], [-14.047, -3.476, 0.0], [-2.778, -1.359, 44.026]], "species": ["Nb", "Nb", "Nb", "Nb", "Nb", "Nb", "Nb", "Nb", "Nb", "Nb", "Nb", "N", "N", "N", "N", "N", "N", "N", "N", "N", "N", "N", "N", "N", "N", "N", "N", "N", "N", "N", "N", "N", "Nb", "N", "Nb", "Nb", "Nb", "Nb", "Nb", "Nb", "Nb", "Nb", "Nb", "Nb", "Ge", "Nb", "Ge", "Ge", "Ge", "Ge", "Ge", "Ge", "Ge", "Ge", "Ge", "Ge", "Ge", "Ge", "Ge", "Ge", "Ge", "Ge", "Ge", "Ge", "Ge", "Ge", "Ge", "Ge", "Ge", "Ge", "Ge", "Ge", "Ge", "Ge", "Ge", "Ge", "Ge", "Ge", "Ge", "Ge", "Ge", "Ge", "Ge", "Ge", "Ge", "Ge", "Ge", "Ge", "Ge", "Ge", "Ge", "Ge", "Ge", "Ge", "Ge", "Ge", "Ge", "Ge", "Ge", "Ge", "Ge", "Ge", "Ge", "Ge", "Ge", "Ge", "Ge", "Ge", "Ge", "Ge", "Ge", "Ge", "Ge", "Ge", "Ge", "Ge", "Ge", "Ge", "Ge", "Ge", "Ge", "Ge", "Ge", "Ge", "Ge", "Ge", "Ge", "Ge", "Ge", "Ge", "Ge", "Ge", "Ge", "Ge", "Ge", "Ge", "Ge", "Ge", "Ge", "Ge", "Ge", "Ge", "Ge", "Ge", "Ge", "Nb", "Nb", "Nb", "Nb", "Nb", "Nb", "Nb", "Nb", "Nb", "Nb", "Nb", "Nb", "N", "N", "N", "N", "N", "N", "N", "N", "N", "N", "N", "N", "N", "N", "N", "N", "N", "N", "N", "N", "N", "N", "Nb", "Nb", "Nb", "Nb", "Nb", "Nb", "Nb", "Nb", "Nb", "Nb", "Nb", "Cr", "Cr", "Cr", "Cr", "Cr", "Cr", "Cr", "Cr", "Cr", "Cr", "Cr", "Cr", "Cr", "Cr", "Cr", "Cr", "Cr", "Cr", "Cr", "Cr", "Cr", "Cr", "Nb", "Nb", "Nb", "Nb", "Nb", "Nb", "Nb", "Nb", "Nb", "Nb", "Nb", "N", "N", "N", "N", "N", "N", "N", "N", "N", "N", "N", "N", "N", "N", "N", "N", "N", "N", "N", "N", "N", "N", "Nb", "Nb", "Nb", "Nb", "Nb", "Nb", "Nb", "Nb", "Nb", "Nb", "Nb", "Cr", "Cr", "Cr", "Cr", "Cr", "Cr", "Cr", "Cr", "Cr", "Cr", "Cr", "Cr", "Cr", "Cr", "Cr", "Cr", "Cr", "Cr", "Cr", "Cr", "Cr", "Cr"], "cartesian_positions_angstrom": [[-7.684, 3.653, -15.904], [-5.126, 4.892, -15.916], [-6.418, 0.798, -15.906], [-10.251, 2.349, -15.899], [-3.831, 2.072, -15.905], [-2.54, 6.143, -15.903], [-1.281, 3.292, -15.906], [-0.029, 0.487, -15.899], [-8.964, -0.461, -15.889], [-11.528, -1.718, -15.865], [-12.78, 1.094, -15.856], [-4.476, 0.006, -15.712], [-1.945, 1.251, -15.733], [-13.424, -0.948, -15.718], [-10.873, 0.307, -15.702], [-8.316, 1.603, -15.629], [-7.042, -1.26, -15.616], [-3.202, 4.106, -15.612], [-5.77, 2.847, -15.608], [-12.157, 3.166, -15.6], [-9.602, 4.424, -15.599], [-0.646, 5.358, -15.605], [-10.262, 2.308, -13.72], [-0.086, 0.537, -13.727], [-1.257, 3.209, -13.73], [-5.114, 4.917, -13.71], [-6.386, 0.82, -13.664], [-8.991, -0.443, -13.671], [-3.789, 2.029, -13.603], [-12.782, 1.069, -13.598], [-11.575, -1.669, -13.585], [-2.532, 6.135, -13.576], [-4.419, 0.007, -13.56], [-7.696, 3.686, -13.503], [-9.655, 4.48, -13.328], [-5.762, 2.883, -13.285], [-12.191, 3.158, -13.201], [-3.2, 4.004, -13.208], [-0.673, 5.339, -13.169], [-8.34, 1.564, -13.197], [-7.004, -1.2, -13.099], [-13.465, -0.985, -12.954], [-10.877, 0.363, -12.896], [-1.912, 1.231, -12.871], [-10.334, 2.794, -11.286], [-7.707, 3.611, -11.303], [-14.013, -3.341, -11.206], [-1.516, 3.496, -11.196], [-8.954, -0.771, -11.082], [-5.089, 4.313, -11.089], [-4.642, -0.09, -10.936], [-6.958, 0.989, -10.886], [-12.347, -0.124, -10.779], [-10.04, 3.419, -8.785], [-6.014, 3.495, -8.744], [-14.037, -3.46, -8.716], [-1.962, 3.502, -8.723], [-8.093, 0.009, -8.677], [-4.036, 0.018, -8.552], [-12.088, -0.005, -8.426], [-8.038, 4.628, -7.848], [-1.979, 1.194, -7.825], [-3.999, 4.624, -7.808], [-12.023, -2.373, -7.798], [-10.04, 1.184, -7.78], [-6.052, 1.188, -7.764], [-0.048, 4.687, -7.755], [-8.027, 4.634, -5.325], [-4.013, 4.634, -5.325], [-6.02, 1.158, -5.325], [0.0, 4.634, -5.325], [-2.007, 1.158, -5.325], [-10.033, 1.158, -5.325], [-12.04, -2.317, -5.325], [-6.02, -1.158, -4.506], [-2.007, 5.793, -4.506], [-4.013, 2.317, -4.506], [-12.04, 2.317, -4.506], [0.0, 2.317, -4.506], [-8.027, 2.317, -4.506], [-10.033, -1.158, -4.506], [-6.02, -1.158, -2.048], [-2.007, 5.793, -2.048], [-4.013, 2.317, -2.048], [-12.04, 2.317, -2.048], [0.0, 2.317, -2.048], [-8.027, 2.317, -2.048], [-10.033, -1.158, -2.048], [-4.013, 0.0, -1.229], [0.0, 6.951, -1.229], [-2.007, 3.476, -1.229], [-10.033, 3.476, -1.229], [-12.04, 0.0, -1.229], [-6.02, 3.476, -1.229], [-8.027, 0.0, -1.229], [-4.013, 0.0, 1.229], [0.0, 6.951, 1.229], [-2.007, 3.476, 1.229], [-10.033, 3.476, 1.229], [-12.04, 0.0, 1.229], [-6.02, 3.476, 1.229], [-8.027, 0.0, 1.229], [-2.007, 1.158, 2.048], [-12.04, -2.317, 2.048], [0.0, 4.634, 2.048], [-8.027, 4.634, 2.048], [-10.033, 1.158, 2.048], [-4.013, 4.634, 2.048], [-6.02, 1.158, 2.048], [-2.007, 1.158, 4.506], [-12.04, -2.317, 4.506], [0.0, 4.634, 4.506], [-8.027, 4.634, 4.506], [-10.033, 1.158, 4.506], [-4.013, 4.634, 4.506], [-6.02, 1.158, 4.506], [0.0, 2.317, 5.325], [-10.033, -1.158, 5.325], [-12.04, 2.317, 5.325], [-6.02, -1.158, 5.325], [-8.027, 2.317, 5.325], [-2.007, 5.793, 5.325], [-4.013, 2.317, 5.325], [-10.044, -1.174, 7.753], [-5.99, -1.245, 7.764], [-8.023, 2.352, 7.785], [-2.04, 5.813, 7.808], [-4.009, 2.298, 7.79], [-13.963, -1.121, 7.817], [-11.978, 2.316, 7.838], [-8.006, -0.017, 8.405], [-14.034, -3.446, 8.618], [-1.941, 3.47, 8.679], [-4.087, -0.025, 8.692], [-6.011, 3.41, 8.73], [-11.934, 0.02, 8.737], [-9.997, 3.53, 8.745], [-7.909, 0.039, 10.754], [-2.351, 2.308, 10.872], [-1.047, 0.17, 10.893], [-0.842, 4.54, 11.054], [-4.552, -0.25, 11.14], [-11.353, 0.236, 11.181], [-6.041, 3.116, 11.227], [-9.845, 3.945, 11.245], [-12.475, 2.844, 11.293], [-6.593, 0.735, 12.888], [-9.184, -0.625, 12.897], [-4.091, 1.976, 12.931], [-2.769, 6.116, 13.039], [-11.711, -1.835, 13.052], [-7.902, 3.528, 13.159], [-5.352, 4.839, 13.176], [-13.025, 0.966, 13.224], [-10.421, 2.205, 13.239], [-1.555, 3.284, 13.271], [-0.233, 0.39, 13.358], [-12.346, 3.049, 13.476], [-8.492, 1.42, 13.546], [-7.278, -1.326, 13.555], [-13.647, -1.069, 13.577], [-3.46, 4.067, 13.574], [-2.213, 1.179, 13.642], [-4.723, -0.024, 13.671], [-11.036, 0.166, 13.688], [-5.965, 2.697, 13.691], [-9.829, 4.378, 13.693], [-0.9, 5.309, 13.735], [-5.357, 4.812, 15.569], [-7.902, 3.536, 15.563], [-10.454, 2.273, 15.572], [-13.006, 1.017, 15.603], [-1.524, 3.224, 15.622], [-2.802, 6.074, 15.629], [-11.746, -1.848, 15.634], [-0.233, 0.386, 15.636], [-4.068, 1.979, 15.669], [-9.174, -0.565, 15.678], [-6.629, 0.691, 15.675], [-7.272, -1.348, 15.827], [-8.527, 1.471, 15.833], [-4.717, -0.07, 15.86], [-3.446, 4.032, 15.858], [-2.181, 1.171, 15.872], [-13.645, -1.038, 15.872], [-5.984, 2.736, 15.864], [-9.815, 4.347, 15.869], [-11.08, 0.202, 15.88], [-0.892, 5.283, 15.902], [-12.36, 3.059, 15.903], [-2.803, 6.073, 17.668], [-1.521, 3.229, 17.659], [-0.243, 0.387, 17.662], [-5.358, 4.812, 17.638], [-4.074, 1.97, 17.684], [-7.906, 3.545, 17.631], [-6.631, 0.702, 17.682], [-10.451, 2.28, 17.638], [-9.177, -0.564, 17.685], [-13.009, 1.016, 17.653], [-11.736, -1.829, 17.67], [-0.88, 5.277, 18.925], [-13.652, -1.04, 18.924], [-12.37, 3.067, 18.926], [-3.438, 4.018, 18.92], [-2.155, 1.172, 18.925], [-5.995, 2.757, 18.918], [-4.714, -0.094, 18.923], [-8.546, 1.491, 18.918], [-7.262, -1.358, 18.916], [-11.097, 0.225, 18.924], [-9.815, 4.328, 18.919], [-2.797, 6.066, 20.682], [-1.52, 3.225, 20.683], [-0.241, 0.379, 20.684], [-5.352, 4.803, 20.678], [-4.075, 1.962, 20.684], [-7.906, 3.54, 20.677], [-6.63, 0.698, 20.685], [-10.459, 2.278, 20.679], [-9.183, -0.567, 20.686], [-13.012, 1.014, 20.682], [-11.736, -1.832, 20.684], [-0.881, 5.277, 20.978], [-13.65, -1.042, 20.977], [-12.373, 3.065, 20.979], [-3.436, 4.014, 20.974], [-2.158, 1.169, 20.977], [-5.99, 2.75, 20.973], [-4.712, -0.094, 20.975], [-8.544, 1.487, 20.974], [-7.266, -1.358, 20.973], [-11.097, 0.223, 20.977], [-9.819, 4.329, 20.975], [-2.797, 6.068, 23.02], [-1.52, 3.226, 23.023], [-0.242, 0.381, 23.025], [-5.352, 4.805, 23.018], [-4.075, 1.963, 23.018], [-7.906, 3.542, 23.023], [-6.63, 0.699, 23.018], [-10.46, 2.278, 23.026], [-9.184, -0.565, 23.024], [-13.013, 1.014, 23.028], [-11.736, -1.83, 23.026], [-0.88, 5.28, 23.324], [-13.65, -1.039, 23.319], [-12.374, 3.066, 23.327], [-3.436, 4.016, 23.319], [-2.158, 1.172, 23.312], [-5.991, 2.754, 23.32], [-4.713, -0.092, 23.31], [-8.545, 1.49, 23.324], [-7.268, -1.356, 23.316], [-11.097, 0.226, 23.325], [-9.821, 4.331, 23.325], [-2.791, 6.066, 25.074], [-1.522, 3.229, 25.079], [-0.238, 0.379, 25.081], [-5.35, 4.805, 25.071], [-4.075, 1.967, 25.07], [-7.905, 3.546, 25.077], [-6.635, 0.702, 25.071], [-10.463, 2.282, 25.083], [-9.184, -0.563, 25.078], [-13.017, 1.018, 25.085], [-11.735, -1.83, 25.082], [-0.882, 5.276, 26.363], [-13.652, -1.041, 26.317], [-12.379, 3.068, 26.368], [-3.426, 4.009, 26.351], [-2.153, 1.17, 26.305], [-5.986, 2.753, 26.346], [-4.712, -0.096, 26.293], [-8.545, 1.491, 26.355], [-7.268, -1.357, 26.33], [-11.098, 0.23, 26.348], [-9.824, 4.331, 26.352]]}, "structure_relaxed_in_r2scan": {"lattice_angstrom": [[0.0, 6.951, 0.0], [-14.047, -3.476, 0.0], [-2.594, -1.35, 43.986]], "species": ["Nb", "Nb", "Nb", "Nb", "Nb", "Nb", "Nb", "Nb", "Nb", "Nb", "Nb", "N", "N", "N", "N", "N", "N", "N", "N", "N", "N", "N", "N", "N", "N", "N", "N", "N", "N", "N", "N", "N", "Nb", "N", "Nb", "Nb", "Nb", "Nb", "Nb", "Nb", "Nb", "Nb", "Nb", "Nb", "Ge", "Nb", "Ge", "Ge", "Ge", "Ge", "Ge", "Ge", "Ge", "Ge", "Ge", "Ge", "Ge", "Ge", "Ge", "Ge", "Ge", "Ge", "Ge", "Ge", "Ge", "Ge", "Ge", "Ge", "Ge", "Ge", "Ge", "Ge", "Ge", "Ge", "Ge", "Ge", "Ge", "Ge", "Ge", "Ge", "Ge", "Ge", "Ge", "Ge", "Ge", "Ge", "Ge", "Ge", "Ge", "Ge", "Ge", "Ge", "Ge", "Ge", "Ge", "Ge", "Ge", "Ge", "Ge", "Ge", "Ge", "Ge", "Ge", "Ge", "Ge", "Ge", "Ge", "Ge", "Ge", "Ge", "Ge", "Ge", "Ge", "Ge", "Ge", "Ge", "Ge", "Ge", "Ge", "Ge", "Ge", "Ge", "Ge", "Ge", "Ge", "Ge", "Ge", "Ge", "Ge", "Ge", "Ge", "Ge", "Ge", "Ge", "Ge", "Ge", "Ge", "Ge", "Ge", "Ge", "Ge", "Ge", "Ge", "Ge", "Ge", "Nb", "Nb", "Nb", "Nb", "Nb", "Nb", "Nb", "Nb", "Nb", "Nb", "Nb", "Nb", "N", "N", "N", "N", "N", "N", "N", "N", "N", "N", "N", "N", "N", "N", "N", "N", "N", "N", "N", "N", "N", "N", "Nb", "Nb", "Nb", "Nb", "Nb", "Nb", "Nb", "Nb", "Nb", "Nb", "Nb", "Cr", "Cr", "Cr", "Cr", "Cr", "Cr", "Cr", "Cr", "Cr", "Cr", "Cr", "Cr", "Cr", "Cr", "Cr", "Cr", "Cr", "Cr", "Cr", "Cr", "Cr", "Cr", "Nb", "Nb", "Nb", "Nb", "Nb", "Nb", "Nb", "Nb", "Nb", "Nb", "Nb", "N", "N", "N", "N", "N", "N", "N", "N", "N", "N", "N", "N", "N", "N", "N", "N", "N", "N", "N", "N", "N", "N", "Nb", "Nb", "Nb", "Nb", "Nb", "Nb", "Nb", "Nb", "Nb", "Nb", "Nb", "Cr", "Cr", "Cr", "Cr", "Cr", "Cr", "Cr", "Cr", "Cr", "Cr", "Cr", "Cr", "Cr", "Cr", "Cr", "Cr", "Cr", "Cr", "Cr", "Cr", "Cr", "Cr"], "cartesian_positions_angstrom": [[-7.845, 3.64, -15.904], [-5.302, 4.868, -15.907], [-6.589, 0.781, -15.896], [-10.403, 2.349, -15.927], [-3.985, 2.067, -15.894], [-2.701, 6.129, -15.881], [-1.441, 3.277, -15.878], [-0.186, 0.474, -15.897], [-9.108, -0.491, -15.891], [-11.691, -1.741, -15.888], [-12.957, 1.07, -15.874], [-4.639, -0.008, -15.72], [-2.105, 1.232, -15.68], [-13.587, -0.967, -15.701], [-11.034, 0.3, -15.614], [-8.486, 1.592, -15.613], [-7.195, -1.277, -15.657], [-3.369, 4.107, -15.544], [-5.93, 2.821, -15.585], [-12.316, 3.141, -15.597], [-9.763, 4.408, -15.608], [-0.806, 5.346, -15.578], [-10.411, 2.346, -13.744], [-0.224, 0.508, -13.701], [-1.387, 3.192, -13.666], [-5.342, 4.947, -13.683], [-6.559, 0.802, -13.637], [-9.065, -0.511, -13.676], [-3.927, 1.996, -13.576], [-12.967, 1.074, -13.57], [-11.733, -1.717, -13.594], [-2.703, 6.154, -13.527], [-4.612, 0.005, -13.554], [-7.838, 3.7, -13.472], [-9.799, 4.428, -13.27], [-5.9, 2.887, -13.29], [-12.341, 3.156, -13.235], [-3.4, 3.998, -13.201], [-0.852, 5.296, -13.144], [-8.493, 1.578, -13.211], [-7.198, -1.198, -12.936], [-13.564, -1.016, -12.816], [-11.01, 0.326, -13.163], [-1.993, 1.272, -12.938], [-10.55, 2.537, -11.313], [-7.969, 3.395, -11.247], [-14.1, -3.332, -11.194], [-1.673, 3.504, -11.169], [-9.528, -1.354, -10.836], [-5.32, 4.204, -11.023], [-5.069, -0.199, -10.936], [-7.487, 0.687, -10.842], [-11.903, -0.268, -10.795], [-10.058, 3.463, -8.796], [-6.016, 3.479, -8.689], [-14.074, -3.452, -8.711], [-2.007, 3.503, -8.702], [-8.081, 0.04, -8.536], [-4.123, -0.001, -8.609], [-12.06, 0.024, -8.438], [-8.042, 4.621, -7.831], [-2.038, 1.178, -7.857], [-4.017, 4.635, -7.79], [-12.063, -2.344, -7.803], [-10.057, 1.214, -7.747], [-6.052, 1.179, -7.728], [-0.057, 4.674, -7.789], [-8.027, 4.634, -5.325], [-4.013, 4.634, -5.325], [-6.02, 1.158, -5.325], [0.0, 4.634, -5.325], [-2.007, 1.158, -5.325], [-10.033, 1.158, -5.325], [-12.04, -2.317, -5.325], [-6.02, -1.158, -4.506], [-2.007, 5.793, -4.506], [-4.013, 2.317, -4.506], [-12.04, 2.317, -4.506], [0.0, 2.317, -4.506], [-8.027, 2.317, -4.506], [-10.033, -1.158, -4.506], [-6.02, -1.158, -2.048], [-2.007, 5.793, -2.048], [-4.013, 2.317, -2.048], [-12.04, 2.317, -2.048], [0.0, 2.317, -2.048], [-8.027, 2.317, -2.048], [-10.033, -1.158, -2.048], [-4.013, 0.0, -1.229], [0.0, 6.951, -1.229], [-2.007, 3.476, -1.229], [-10.033, 3.476, -1.229], [-12.04, 0.0, -1.229], [-6.02, 3.476, -1.229], [-8.027, 0.0, -1.229], [-4.013, 0.0, 1.229], [0.0, 6.951, 1.229], [-2.007, 3.476, 1.229], [-10.033, 3.476, 1.229], [-12.04, 0.0, 1.229], [-6.02, 3.476, 1.229], [-8.027, 0.0, 1.229], [-2.007, 1.158, 2.048], [-12.04, -2.317, 2.048], [0.0, 4.634, 2.048], [-8.027, 4.634, 2.048], [-10.033, 1.158, 2.048], [-4.013, 4.634, 2.048], [-6.02, 1.158, 2.048], [-2.007, 1.158, 4.506], [-12.04, -2.317, 4.506], [0.0, 4.634, 4.506], [-8.027, 4.634, 4.506], [-10.033, 1.158, 4.506], [-4.013, 4.634, 4.506], [-6.02, 1.158, 4.506], [0.0, 2.317, 5.325], [-10.033, -1.158, 5.325], [-12.04, 2.317, 5.325], [-6.02, -1.158, 5.325], [-8.027, 2.317, 5.325], [-2.007, 5.793, 5.325], [-4.013, 2.317, 5.325], [-10.025, -1.156, 7.747], [-5.968, -1.216, 7.764], [-7.995, 2.363, 7.772], [-2.018, 5.808, 7.81], [-4.028, 2.3, 7.764], [-13.964, -1.123, 7.816], [-11.977, 2.336, 7.857], [-7.989, -0.006, 8.407], [-14.043, -3.441, 8.651], [-1.977, 3.436, 8.6], [-4.05, -0.011, 8.664], [-5.998, 3.429, 8.702], [-11.926, 0.028, 8.717], [-9.971, 3.53, 8.7], [-7.882, 0.057, 10.774], [-2.37, 2.368, 10.821], [-1.051, 0.259, 10.907], [-0.767, 4.524, 11.062], [-4.525, -0.209, 11.111], [-11.292, 0.215, 11.152], [-6.035, 3.098, 11.189], [-9.775, 3.904, 11.17], [-12.487, 2.833, 11.296], [-6.564, 0.746, 12.886], [-9.172, -0.633, 12.906], [-4.069, 1.956, 12.924], [-2.743, 6.106, 13.018], [-11.661, -1.821, 13.067], [-7.881, 3.52, 13.153], [-5.313, 4.836, 13.18], [-13.002, 0.952, 13.232], [-10.4, 2.205, 13.232], [-1.501, 3.25, 13.224], [-0.206, 0.357, 13.34], [-12.306, 3.043, 13.51], [-8.46, 1.437, 13.564], [-7.252, -1.359, 13.538], [-13.611, -1.093, 13.622], [-3.416, 4.051, 13.573], [-2.197, 1.174, 13.648], [-4.685, -0.041, 13.654], [-11.022, 0.191, 13.682], [-5.933, 2.718, 13.67], [-9.8, 4.346, 13.683], [-0.892, 5.317, 13.722], [-5.328, 4.804, 15.557], [-7.875, 3.529, 15.563], [-10.425, 2.26, 15.562], [-12.985, 1.012, 15.586], [-1.495, 3.217, 15.612], [-2.776, 6.066, 15.632], [-11.712, -1.856, 15.613], [-0.213, 0.376, 15.641], [-4.05, 1.968, 15.669], [-9.15, -0.578, 15.658], [-6.598, 0.686, 15.658], [-7.246, -1.353, 15.849], [-8.497, 1.455, 15.857], [-4.689, -0.081, 15.874], [-3.416, 4.014, 15.87], [-2.16, 1.168, 15.885], [-13.618, -1.052, 15.886], [-5.956, 2.732, 15.872], [-9.791, 4.331, 15.881], [-11.055, 0.197, 15.886], [-0.87, 5.28, 15.91], [-12.337, 3.052, 15.898], [-2.78, 6.06, 17.666], [-1.491, 3.218, 17.655], [-0.22, 0.377, 17.659], [-5.334, 4.803, 17.629], [-4.049, 1.967, 17.681], [-7.874, 3.532, 17.628], [-6.602, 0.689, 17.671], [-10.424, 2.266, 17.629], [-9.15, -0.579, 17.672], [-12.982, 1.008, 17.644], [-11.71, -1.845, 17.66], [-0.856, 5.27, 18.93], [-13.625, -1.045, 18.924], [-12.347, 3.06, 18.918], [-3.412, 4.009, 18.922], [-2.132, 1.167, 18.929], [-5.969, 2.75, 18.921], [-4.687, -0.099, 18.924], [-8.518, 1.481, 18.916], [-7.24, -1.364, 18.915], [-11.072, 0.216, 18.921], [-9.791, 4.32, 18.92], [-2.771, 6.062, 20.665], [-1.495, 3.22, 20.664], [-0.218, 0.373, 20.663], [-5.326, 4.798, 20.656], [-4.05, 1.954, 20.666], [-7.88, 3.534, 20.655], [-6.604, 0.692, 20.662], [-10.434, 2.271, 20.654], [-9.156, -0.572, 20.661], [-12.987, 1.007, 20.661], [-11.71, -1.836, 20.66], [-0.856, 5.272, 20.982], [-13.626, -1.047, 20.978], [-12.348, 3.061, 20.975], [-3.412, 4.008, 20.979], [-2.133, 1.166, 20.982], [-5.965, 2.746, 20.979], [-4.689, -0.1, 20.98], [-8.519, 1.482, 20.975], [-7.241, -1.364, 20.975], [-11.072, 0.217, 20.976], [-9.795, 4.324, 20.975], [-2.772, 6.06, 22.997], [-1.496, 3.218, 23.001], [-0.217, 0.374, 23.0], [-5.327, 4.798, 23.0], [-4.051, 1.956, 23.001], [-7.88, 3.534, 22.998], [-6.605, 0.691, 23.002], [-10.434, 2.27, 22.999], [-9.157, -0.571, 22.997], [-12.988, 1.008, 22.998], [-11.712, -1.836, 22.996], [-0.857, 5.272, 23.314], [-13.627, -1.047, 23.312], [-12.347, 3.062, 23.313], [-3.412, 4.009, 23.315], [-2.135, 1.164, 23.308], [-5.965, 2.745, 23.316], [-4.687, -0.099, 23.31], [-8.52, 1.482, 23.314], [-7.242, -1.364, 23.31], [-11.073, 0.217, 23.311], [-9.796, 4.325, 23.307], [-2.771, 6.056, 25.049], [-1.495, 3.219, 25.056], [-0.217, 0.376, 25.052], [-5.324, 4.796, 25.056], [-4.055, 1.959, 25.053], [-7.877, 3.53, 25.049], [-6.606, 0.694, 25.054], [-10.433, 2.27, 25.054], [-9.16, -0.57, 25.049], [-12.99, 1.01, 25.05], [-11.711, -1.836, 25.049], [-0.866, 5.267, 26.333], [-13.626, -1.05, 26.321], [-12.358, 3.066, 26.328], [-3.41, 4.0, 26.339], [-2.133, 1.164, 26.285], [-5.961, 2.746, 26.352], [-4.694, -0.102, 26.296], [-8.516, 1.483, 26.34], [-7.24, -1.364, 26.318], [-11.07, 0.228, 26.322], [-9.798, 4.323, 26.304]]}}, {"contact_face": "(001)", "contact_strains_percent": [-2.0, -5.7], "area_angstrom2": 83.7, "formula": "Cr40Ge85N60Nb62", "electron_barrier_eV": 0.49, "hole_barrier_eV": 0.17, "interface_energy_J_per_m2": -0.12, "rough_electron_barriers_at_the_semiconductors_upper_and_lower_faces_from_the_field_in_its_middle_eV": [0.54, 0.43], "k_mesh": [4, 4, 1], "largest_force_eV_per_angstrom": 0.117, "relaxation_settled": true, "thickest_mixed_layer_angstrom": 0.1, "contact_atoms": 162, "contact_atoms_over_3.6_angstrom_from_the_semiconductors": 124, "structure_from_the_learned_potential": {"lattice_angstrom": [[-8.027, 0.0, 0.0], [2.007, -10.427, 0.0], [3.692, -3.422, 44.341]], "species": ["Nb", "Nb", "Nb", "Nb", "Nb", "Nb", "Nb", "Nb", "Nb", "Nb", "N", "N", "N", "N", "N", "N", "N", "N", "N", "N", "N", "N", "N", "N", "N", "N", "N", "N", "N", "N", "Nb", "Nb", "Nb", "Nb", "Nb", "Nb", "Nb", "Nb", "Nb", "Nb", "Nb", "Ge", "Ge", "Ge", "Ge", "Ge", "Ge", "Ge", "Ge", "Ge", "Ge", "Ge", "Ge", "Ge", "Ge", "Ge", "Ge", "Ge", "Ge", "Ge", "Ge", "Ge", "Ge", "Ge", "Ge", "Ge", "Ge", "Ge", "Ge", "Ge", "Ge", "Ge", "Ge", "Ge", "Ge", "Ge", "Ge", "Ge", "Ge", "Ge", "Ge", "Ge", "Ge", "Ge", "Ge", "Ge", "Ge", "Ge", "Ge", "Ge", "Ge", "Ge", "Ge", "Ge", "Ge", "Ge", "Ge", "Ge", "Ge", "Ge", "Ge", "Ge", "Ge", "Ge", "Ge", "Ge", "Ge", "Ge", "Ge", "Ge", "Ge", "Ge", "Ge", "Ge", "Ge", "Ge", "Ge", "Ge", "Ge", "Ge", "Ge", "Ge", "Ge", "Ge", "Nb", "Ge", "Ge", "Nb", "Nb", "Nb", "Nb", "Nb", "Nb", "Nb", "Nb", "Nb", "Nb", "N", "N", "N", "N", "N", "N", "N", "N", "N", "N", "N", "N", "N", "N", "N", "N", "N", "N", "N", "N", "Nb", "Nb", "Nb", "Nb", "Nb", "Nb", "Nb", "Nb", "Nb", "Nb", "Cr", "Cr", "Cr", "Cr", "Cr", "Cr", "Cr", "Cr", "Cr", "Cr", "Cr", "Cr", "Cr", "Cr", "Cr", "Cr", "Cr", "Cr", "Cr", "Cr", "Nb", "Nb", "Nb", "Nb", "Nb", "Nb", "Nb", "Nb", "Nb", "Nb", "N", "N", "N", "N", "N", "N", "N", "N", "N", "N", "N", "N", "N", "N", "N", "N", "N", "N", "N", "N", "Nb", "Nb", "Nb", "Nb", "Nb", "Nb", "Nb", "Nb", "Nb", "Nb", "Cr", "Cr", "Cr", "Cr", "Cr", "Cr", "Cr", "Cr", "Cr", "Cr", "Cr", "Cr", "Cr", "Cr", "Cr", "Cr", "Cr", "Cr", "Cr", "Cr"], "cartesian_positions_angstrom": [[0.006, -9.185, -16.064], [-6.01, -7.078, -16.027], [-2.002, -7.078, -16.024], [-4.006, -9.187, -15.99], [0.007, -4.984, -15.994], [-4.006, -4.99, -15.981], [0.008, -0.839, -15.969], [-4.008, -0.842, -15.961], [-2.001, -2.912, -15.967], [-6.012, -2.911, -15.964], [0.006, -2.913, -15.78], [-4.005, -2.919, -15.755], [-6.014, -0.831, -15.754], [-2.0, -4.997, -15.759], [-1.999, -0.822, -15.755], [-6.013, -4.997, -15.75], [0.007, -7.099, -15.727], [-4.006, -7.089, -15.715], [-6.026, -9.172, -15.687], [-1.987, -9.173, -15.686], [-6.017, -7.051, -13.795], [-1.993, -7.05, -13.792], [0.008, -4.893, -13.713], [0.006, -0.889, -13.694], [-6.014, -2.886, -13.7], [-4.002, -0.894, -13.685], [-4.005, -9.226, -13.685], [-1.996, -2.916, -13.686], [-4.003, -4.95, -13.618], [0.005, -9.224, -13.446], [0.008, -7.062, -13.328], [-4.005, -7.064, -13.256], [-5.983, -9.17, -13.185], [-2.029, -9.172, -13.171], [-6.033, -5.003, -12.993], [-1.975, -5.001, -12.971], [0.014, -2.888, -12.947], [-4.008, -2.914, -12.952], [-6.008, -0.865, -12.878], [-1.998, -0.885, -12.894], [0.01, -8.802, -11.201], [-5.551, -7.249, -11.077], [-7.952, -0.355, -11.04], [-2.485, -7.259, -11.066], [-5.982, -3.218, -11.052], [-4.067, -0.373, -11.027], [-2.036, -3.166, -11.051], [-0.006, -5.959, -10.938], [-4.009, -7.06, -8.834], [-8.011, -0.058, -8.61], [0.004, -6.887, -8.628], [-4.014, -0.048, -8.6], [-6.004, -3.463, -8.615], [-2.014, -3.469, -8.616], [0.009, -9.277, -7.839], [-5.955, -5.808, -7.807], [-2.065, -5.811, -7.804], [-4.011, -9.288, -7.801], [-4.004, -2.339, -7.75], [-0.001, -2.359, -7.758], [0.0, -2.317, -5.325], [0.0, -9.268, -5.325], [-4.013, -2.317, -5.325], [-4.013, -9.268, -5.325], [-6.02, -5.793, -5.325], [-2.007, -5.793, -5.325], [-6.02, -1.158, -4.506], [-6.02, -8.11, -4.506], [-2.007, -1.158, -4.506], [-2.007, -8.11, -4.506], [-4.013, -4.634, -4.506], [0.0, -4.634, -4.506], [-6.02, -1.158, -2.048], [-6.02, -8.11, -2.048], [-2.007, -1.158, -2.048], [-2.007, -8.11, -2.048], [-4.013, -4.634, -2.048], [0.0, -4.634, -2.048], [-4.013, 0.0, -1.229], [-4.013, -6.951, -1.229], [0.0, 0.0, -1.229], [0.0, -6.951, -1.229], [-2.007, -3.476, -1.229], [-6.02, -3.476, -1.229], [-4.013, 0.0, 1.229], [-4.013, -6.951, 1.229], [0.0, 0.0, 1.229], [0.0, -6.951, 1.229], [-2.007, -3.476, 1.229], [-6.02, -3.476, 1.229], [0.0, -9.268, 2.048], [-2.007, -5.793, 2.048], [-4.013, -9.268, 2.048], [-6.02, -5.793, 2.048], [0.0, -2.317, 2.048], [-4.013, -2.317, 2.048], [0.0, -9.268, 4.506], [-2.007, -5.793, 4.506], [-4.013, -9.268, 4.506], [-6.02, -5.793, 4.506], [0.0, -2.317, 4.506], [-4.013, -2.317, 4.506], [-6.02, -8.11, 5.325], [0.0, -4.634, 5.325], [-2.007, -8.11, 5.325], [-4.013, -4.634, 5.325], [-6.02, -1.158, 5.325], [-2.007, -1.158, 5.325], [-0.042, -4.615, 7.744], [-4.054, -4.623, 7.752], [-5.951, -1.117, 7.79], [-6.035, -8.146, 7.812], [-2.021, -8.112, 7.793], [-1.949, -1.08, 7.882], [-6.066, -3.466, 8.546], [-2.057, -3.466, 8.567], [-0.026, -6.92, 8.586], [-4.053, -6.93, 8.595], [-5.874, -10.413, 8.817], [-1.98, -10.382, 8.799], [-6.282, -3.726, 10.952], [-2.269, -3.746, 10.972], [-0.237, -6.704, 11.013], [-4.334, -6.669, 11.016], [-2.329, -8.768, 11.108], [-4.67, -10.425, 11.134], [-2.324, -0.122, 11.295], [-4.328, -4.27, 12.806], [-0.305, -4.27, 12.813], [-6.332, -6.306, 12.85], [-2.317, -6.284, 12.864], [-6.348, -2.169, 13.021], [-2.321, -2.192, 13.073], [-4.362, -8.417, 13.076], [-0.297, -8.398, 13.119], [-0.31, -0.088, 13.211], [-4.356, -0.113, 13.207], [-2.335, -8.38, 13.38], [-4.343, -2.24, 13.574], [-0.31, -2.218, 13.595], [-6.339, -8.365, 13.605], [-6.33, -4.296, 13.612], [-2.317, -4.281, 13.614], [-4.322, -6.281, 13.63], [-0.315, -6.273, 13.638], [-2.339, -0.083, 13.693], [-6.332, -0.09, 13.744], [-0.33, -8.416, 15.611], [-4.32, -8.416, 15.624], [-0.318, -0.076, 15.621], [-4.329, -0.066, 15.633], [-2.325, -2.165, 15.642], [-6.336, -2.165, 15.663], [-2.322, -6.346, 15.686], [-6.336, -6.335, 15.684], [-0.316, -4.245, 15.695], [-4.327, -4.245, 15.695], [-6.335, -4.256, 15.89], [-2.322, -4.259, 15.899], [-4.33, -6.322, 15.9], [-0.314, -6.32, 15.905], [-4.331, -2.177, 15.93], [-0.316, -2.176, 15.929], [-6.337, -8.405, 15.926], [-6.337, -0.08, 15.964], [-2.323, -0.079, 15.962], [-2.325, -8.41, 15.993], [-6.337, -2.165, 17.726], [-4.337, -8.414, 17.714], [-0.318, -0.075, 17.71], [-2.323, -2.164, 17.717], [-4.329, -4.248, 17.737], [-6.336, -6.33, 17.732], [-0.31, -8.415, 17.709], [-4.329, -0.082, 17.719], [-0.315, -4.247, 17.738], [-2.323, -6.326, 17.737], [-6.336, -4.248, 19.011], [-6.338, -0.079, 19.008], [-0.317, -2.165, 19.01], [-2.323, -4.248, 19.012], [-4.331, -6.332, 19.011], [-6.337, -8.417, 19.005], [-2.32, -0.079, 19.007], [-4.328, -2.165, 19.01], [-0.314, -6.332, 19.011], [-2.322, -8.417, 19.011], [-6.336, -2.163, 20.759], [-4.33, -8.421, 20.753], [-0.316, -0.079, 20.754], [-2.323, -2.163, 20.758], [-4.33, -4.248, 20.762], [-6.336, -6.335, 20.76], [-0.317, -8.421, 20.752], [-4.33, -0.078, 20.752], [-0.316, -4.248, 20.762], [-2.323, -6.336, 20.759], [-6.336, -4.25, 21.11], [-6.336, -0.079, 21.107], [-0.316, -2.163, 21.11], [-2.323, -4.25, 21.11], [-4.329, -6.336, 21.108], [-6.336, -8.421, 21.106], [-2.323, -0.079, 21.106], [-4.33, -2.163, 21.11], [-0.317, -6.336, 21.108], [-2.323, -8.422, 21.108], [-6.338, -2.162, 23.161], [-4.331, -8.42, 23.157], [-0.317, -0.078, 23.16], [-2.324, -2.162, 23.163], [-4.331, -4.247, 23.162], [-6.338, -6.333, 23.159], [-0.318, -8.42, 23.157], [-4.331, -0.078, 23.16], [-0.317, -4.247, 23.162], [-2.324, -6.333, 23.159], [-6.337, -4.247, 23.515], [-6.337, -0.078, 23.516], [-0.317, -2.161, 23.519], [-2.324, -4.247, 23.513], [-4.33, -6.334, 23.508], [-6.337, -8.42, 23.51], [-2.324, -0.078, 23.515], [-4.33, -2.162, 23.519], [-0.317, -6.334, 23.51], [-2.324, -8.42, 23.51], [-6.336, -2.164, 25.261], [-4.329, -8.417, 25.256], [-0.319, -0.077, 25.26], [-2.323, -2.165, 25.266], [-4.328, -4.25, 25.261], [-6.338, -6.333, 25.258], [-0.316, -8.417, 25.258], [-4.327, -0.076, 25.26], [-0.318, -4.25, 25.263], [-2.322, -6.333, 25.259], [-6.337, -4.256, 26.537], [-6.336, -0.074, 26.545], [-0.323, -2.168, 26.56], [-2.321, -4.25, 26.542], [-4.328, -6.332, 26.527], [-6.338, -8.416, 26.535], [-2.322, -0.079, 26.553], [-4.321, -2.168, 26.559], [-0.316, -6.334, 26.54], [-2.319, -8.416, 26.538]]}, "structure_relaxed_in_r2scan": {"lattice_angstrom": [[-8.027, 0.0, 0.0], [2.007, -10.427, 0.0], [3.69, -3.389, 44.318]], "species": ["Nb", "Nb", "Nb", "Nb", "Nb", "Nb", "Nb", "Nb", "Nb", "Nb", "N", "N", "N", "N", "N", "N", "N", "N", "N", "N", "N", "N", "N", "N", "N", "N", "N", "N", "N", "N", "Nb", "Nb", "Nb", "Nb", "Nb", "Nb", "Nb", "Nb", "Nb", "Nb", "Nb", "Ge", "Ge", "Ge", "Ge", "Ge", "Ge", "Ge", "Ge", "Ge", "Ge", "Ge", "Ge", "Ge", "Ge", "Ge", "Ge", "Ge", "Ge", "Ge", "Ge", "Ge", "Ge", "Ge", "Ge", "Ge", "Ge", "Ge", "Ge", "Ge", "Ge", "Ge", "Ge", "Ge", "Ge", "Ge", "Ge", "Ge", "Ge", "Ge", "Ge", "Ge", "Ge", "Ge", "Ge", "Ge", "Ge", "Ge", "Ge", "Ge", "Ge", "Ge", "Ge", "Ge", "Ge", "Ge", "Ge", "Ge", "Ge", "Ge", "Ge", "Ge", "Ge", "Ge", "Ge", "Ge", "Ge", "Ge", "Ge", "Ge", "Ge", "Ge", "Ge", "Ge", "Ge", "Ge", "Ge", "Ge", "Ge", "Ge", "Ge", "Ge", "Ge", "Ge", "Nb", "Ge", "Ge", "Nb", "Nb", "Nb", "Nb", "Nb", "Nb", "Nb", "Nb", "Nb", "Nb", "N", "N", "N", "N", "N", "N", "N", "N", "N", "N", "N", "N", "N", "N", "N", "N", "N", "N", "N", "N", "Nb", "Nb", "Nb", "Nb", "Nb", "Nb", "Nb", "Nb", "Nb", "Nb", "Cr", "Cr", "Cr", "Cr", "Cr", "Cr", "Cr", "Cr", "Cr", "Cr", "Cr", "Cr", "Cr", "Cr", "Cr", "Cr", "Cr", "Cr", "Cr", "Cr", "Nb", "Nb", "Nb", "Nb", "Nb", "Nb", "Nb", "Nb", "Nb", "Nb", "N", "N", "N", "N", "N", "N", "N", "N", "N", "N", "N", "N", "N", "N", "N", "N", "N", "N", "N", "N", "Nb", "Nb", "Nb", "Nb", "Nb", "Nb", "Nb", "Nb", "Nb", "Nb", "Cr", "Cr", "Cr", "Cr", "Cr", "Cr", "Cr", "Cr", "Cr", "Cr", "Cr", "Cr", "Cr", "Cr", "Cr", "Cr", "Cr", "Cr", "Cr", "Cr"], "cartesian_positions_angstrom": [[0.005, -9.2, -16.036], [-6.012, -7.097, -16.016], [-2.002, -7.095, -16.012], [-4.006, -9.199, -15.995], [0.005, -4.999, -15.992], [-4.005, -5.007, -15.983], [0.008, -0.847, -15.977], [-4.01, -0.851, -15.971], [-2.002, -2.931, -15.971], [-6.012, -2.925, -15.971], [0.006, -2.924, -15.705], [-4.007, -2.931, -15.707], [-6.014, -0.849, -15.744], [-2.0, -5.015, -15.706], [-2.0, -0.841, -15.681], [-6.013, -5.014, -15.657], [0.006, -7.112, -15.7], [-4.007, -7.098, -15.692], [-6.025, -9.186, -15.673], [-1.989, -9.187, -15.663], [-6.025, -7.1, -13.775], [-1.992, -7.086, -13.756], [-0.008, -4.93, -13.697], [0.006, -0.876, -13.657], [-6.003, -2.919, -13.676], [-4.01, -0.898, -13.643], [-4.006, -9.246, -13.748], [-2.011, -2.963, -13.666], [-3.992, -4.977, -13.603], [0.001, -9.263, -13.516], [0.006, -7.12, -13.3], [-4.01, -7.12, -13.218], [-5.98, -9.184, -13.18], [-2.039, -9.186, -13.17], [-6.027, -5.067, -13.108], [-1.981, -5.059, -13.009], [0.009, -2.907, -13.027], [-4.012, -2.932, -12.971], [-6.016, -0.87, -12.852], [-2.003, -0.898, -12.952], [0.008, -8.937, -11.239], [-5.498, -7.328, -11.051], [-7.867, -0.321, -10.991], [-2.555, -7.344, -11.039], [-6.061, -3.35, -11.081], [-4.153, -0.352, -10.993], [-1.969, -3.212, -11.069], [-0.048, -6.063, -10.939], [-4.01, -7.06, -8.809], [-8.001, -0.068, -8.569], [-0.001, -6.869, -8.599], [-4.031, -0.063, -8.572], [-6.02, -3.496, -8.62], [-2.001, -3.484, -8.62], [0.004, -9.278, -7.854], [-5.951, -5.822, -7.792], [-2.073, -5.815, -7.793], [-4.01, -9.284, -7.782], [-4.009, -2.365, -7.764], [-0.0, -2.374, -7.752], [0.0, -2.317, -5.325], [0.0, -9.268, -5.325], [-4.013, -2.317, -5.325], [-4.013, -9.268, -5.325], [-6.02, -5.793, -5.325], [-2.007, -5.793, -5.325], [-6.02, -1.158, -4.506], [-6.02, -8.11, -4.506], [-2.007, -1.158, -4.506], [-2.007, -8.11, -4.506], [-4.013, -4.634, -4.506], [0.0, -4.634, -4.506], [-6.02, -1.158, -2.048], [-6.02, -8.11, -2.048], [-2.007, -1.158, -2.048], [-2.007, -8.11, -2.048], [-4.013, -4.634, -2.048], [0.0, -4.634, -2.048], [-4.013, 0.0, -1.229], [-4.013, -6.951, -1.229], [0.0, 0.0, -1.229], [0.0, -6.951, -1.229], [-2.007, -3.476, -1.229], [-6.02, -3.476, -1.229], [-4.013, 0.0, 1.229], [-4.013, -6.951, 1.229], [0.0, 0.0, 1.229], [0.0, -6.951, 1.229], [-2.007, -3.476, 1.229], [-6.02, -3.476, 1.229], [0.0, -9.268, 2.048], [-2.007, -5.793, 2.048], [-4.013, -9.268, 2.048], [-6.02, -5.793, 2.048], [0.0, -2.317, 2.048], [-4.013, -2.317, 2.048], [0.0, -9.268, 4.506], [-2.007, -5.793, 4.506], [-4.013, -9.268, 4.506], [-6.02, -5.793, 4.506], [0.0, -2.317, 4.506], [-4.013, -2.317, 4.506], [-6.02, -8.11, 5.325], [0.0, -4.634, 5.325], [-2.007, -8.11, 5.325], [-4.013, -4.634, 5.325], [-6.02, -1.158, 5.325], [-2.007, -1.158, 5.325], [-0.04, -4.604, 7.743], [-4.051, -4.603, 7.748], [-5.949, -1.124, 7.779], [-6.014, -8.161, 7.812], [-2.007, -8.113, 7.808], [-1.959, -1.087, 7.884], [-6.068, -3.464, 8.561], [-2.056, -3.472, 8.581], [-0.005, -6.916, 8.542], [-4.047, -6.912, 8.562], [-5.864, -10.43, 8.802], [-1.981, -10.384, 8.845], [-6.28, -3.678, 10.982], [-2.266, -3.814, 10.987], [-0.177, -6.722, 10.965], [-4.378, -6.662, 10.972], [-2.328, -8.702, 11.107], [-4.618, -10.403, 11.07], [-2.322, -0.077, 11.235], [-4.334, -4.243, 12.857], [-0.303, -4.244, 12.839], [-6.331, -6.3, 12.834], [-2.319, -6.256, 12.892], [-6.345, -2.104, 13.095], [-2.323, -2.133, 13.076], [-4.359, -8.416, 13.073], [-0.284, -8.404, 13.1], [-0.311, -0.042, 13.152], [-4.339, -0.076, 13.162], [-2.33, -8.33, 13.413], [-4.332, -2.22, 13.548], [-0.321, -2.195, 13.545], [-6.339, -8.333, 13.626], [-6.334, -4.269, 13.579], [-2.312, -4.24, 13.587], [-4.323, -6.276, 13.589], [-0.31, -6.269, 13.582], [-2.336, -0.061, 13.673], [-6.328, -0.046, 13.692], [-0.329, -8.4, 15.55], [-4.321, -8.398, 15.57], [-0.32, -0.06, 15.57], [-4.331, -0.049, 15.577], [-2.324, -2.147, 15.572], [-6.338, -2.148, 15.573], [-2.322, -6.323, 15.601], [-6.336, -6.312, 15.653], [-0.315, -4.231, 15.643], [-4.328, -4.232, 15.63], [-6.336, -4.239, 15.889], [-2.321, -4.238, 15.889], [-4.33, -6.309, 15.888], [-0.315, -6.308, 15.889], [-4.33, -2.158, 15.904], [-0.317, -2.156, 15.905], [-6.338, -8.387, 15.905], [-6.339, -0.057, 15.922], [-2.324, -0.06, 15.924], [-2.326, -8.391, 15.943], [-6.337, -2.152, 17.675], [-4.332, -8.397, 17.679], [-0.317, -0.062, 17.677], [-2.324, -2.153, 17.674], [-4.33, -4.232, 17.69], [-6.337, -6.314, 17.7], [-0.316, -8.397, 17.671], [-4.33, -0.064, 17.68], [-0.317, -4.233, 17.694], [-2.324, -6.31, 17.684], [-6.336, -4.232, 18.987], [-6.338, -0.062, 18.984], [-0.317, -2.148, 18.982], [-2.324, -4.232, 18.987], [-4.33, -6.316, 18.988], [-6.338, -8.402, 18.985], [-2.323, -0.063, 18.983], [-4.331, -2.148, 18.983], [-0.318, -6.316, 18.988], [-2.323, -8.402, 18.982], [-6.337, -2.147, 20.72], [-4.33, -8.404, 20.72], [-0.317, -0.062, 20.721], [-2.324, -2.147, 20.72], [-4.33, -4.233, 20.725], [-6.337, -6.318, 20.728], [-0.317, -8.404, 20.719], [-4.33, -0.062, 20.721], [-0.317, -4.233, 20.726], [-2.323, -6.318, 20.724], [-6.337, -4.232, 21.101], [-6.337, -0.062, 21.095], [-0.317, -2.147, 21.097], [-2.324, -4.232, 21.1], [-4.33, -6.319, 21.1], [-6.337, -8.404, 21.097], [-2.324, -0.062, 21.095], [-4.33, -2.147, 21.098], [-0.317, -6.319, 21.101], [-2.323, -8.404, 21.096], [-6.337, -2.149, 23.129], [-4.33, -8.406, 23.126], [-0.317, -0.064, 23.125], [-2.324, -2.148, 23.125], [-4.331, -4.234, 23.129], [-6.337, -6.319, 23.129], [-0.317, -8.405, 23.129], [-4.33, -0.063, 23.126], [-0.317, -4.234, 23.13], [-2.324, -6.32, 23.128], [-6.337, -4.234, 23.507], [-6.337, -0.064, 23.504], [-0.317, -2.148, 23.507], [-2.324, -4.234, 23.503], [-4.33, -6.32, 23.506], [-6.337, -8.405, 23.505], [-2.324, -0.063, 23.504], [-4.33, -2.149, 23.506], [-0.317, -6.32, 23.507], [-2.324, -8.405, 23.507], [-6.337, -2.151, 25.244], [-4.33, -8.405, 25.241], [-0.318, -0.062, 25.238], [-2.324, -2.15, 25.239], [-4.331, -4.237, 25.242], [-6.336, -6.32, 25.244], [-0.318, -8.403, 25.245], [-4.33, -0.062, 25.239], [-0.317, -4.238, 25.244], [-2.324, -6.32, 25.244], [-6.338, -4.243, 26.551], [-6.337, -0.059, 26.539], [-0.319, -2.154, 26.549], [-2.323, -4.239, 26.53], [-4.331, -6.318, 26.543], [-6.338, -8.398, 26.54], [-2.324, -0.061, 26.542], [-4.329, -2.154, 26.545], [-0.317, -6.32, 26.545], [-2.322, -8.398, 26.555]]}}], "notes_on_the_results": {"notes": ["a negative interface energy may mean that the two crystals gain by reacting, or may come from where a free chemical potential was put in its range. The barrier is that of the arrangements found, and another search could give a different one", "the search could add or remove atoms at the chemical potentials given, as if from a reservoir, and the interface energy includes what that gained; had the two crystals been their only source, with pure elements left over, the same cells would give 2.15 J/m², or less if those elements reacted in turn"]}, "run_times": ["structure search with the learned potential PET-MAD, 2 runs (247 to 278 atoms): 769 to 912 s each on 16 vCPUs (Intel Xeon).", "r²SCAN relaxation in our DFT code, 2 runs (247 to 278 atoms): 326 to 596 s each on 60 vCPUs (AMD EPYC, Intel Xeon).", "r²SCAN single point in our DFT code (278 atoms): 640 s on 60 vCPUs (AMD EPYC).", "r²SCAN single point in our DFT code (247 atoms): 385 s on 60 vCPUs (AMD EPYC)."]}